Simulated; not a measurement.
{"formula": "ErFe4Al9Si6", "space_group": "P4_2/nmc", "property": "optical response and colour of a metal", "method": {"name": "r²SCAN", "program": "our DFT code", "known_error": "In our tests on 21 metals, its reflectance near 633 nm missed the measured one by 4 percentage points in the median, but by 19 to 28 in copper, TiN and AuAl₂, and in an earlier test by 38 in VN."}, "notes": ["The spectrum is that of independent particles, without local fields or spin–orbit coupling. The free electrons' damping isn't calculated, but taken as 0.1 eV. The transitions between bands are smeared by 0.1 eV, and their lifetimes, which would smooth peaks and dips, are left out.", "A reflectance is a flat surface's at normal incidence, and the colour is that of its mirror reflection in daylight. They and ε are means over polarisations. The film is free-standing and has that mean ε, and the sunlight is AM1.5G. The sphere is far smaller than the wavelength, and a value for a range is a mean over photon energy.", "The 4f electrons of Er are held in the core, so every transition from or to them is missing.", "The remaining notes are on the crystal's structure and ground state.", "Er is calculated as trivalent, with its 4f electrons held in the core, so their moment and levels are left out. Its PAW file is pslibrary's, regenerated with an added f projector that was set by agreement with VASP."], "caution": "Some of these results are doubtful; see the notes after them.", "values": {"unscreened_plasma_energy_of_free_electrons_eV": null, "polarisation_of_plasmon_and_onset": "none, as they are those of the mean ε", "lowest_plasmon_eV": null, "interband_onset_eV": null, "reflectance_percent": {"450 nm": 53, "550 nm": 55, "633 nm": 55, "650 nm": 54}, "permittivity_at_633_nm": {"ε1": 21, "ε2": 28}, "interband_ε2": {"0.5 eV": 19, "0.75 eV": 25, "1 eV": 29, "1.25 eV": 25, "1.5 eV": 24, "2 eV": 29, "3 eV": 26, "5 eV": 16}, "colour_CIELAB": {"L*": 79, "a*": 0, "b*": 2, "C*": 2}, "sunlight_absorbed_by_an_opaque_piece_percent": 46, "daylight_through_a_10_nm_film_percent": 14, "width_of_hyperbolic_range_eV": 0.0, "absorption_of_a_small_sphere_in_water_um2_per_um3": {"400 to 700 nm": 7.5, "700 to 1350 nm": 2.6}, "mean_interband_ε2_from_800_to_2500_nm": 25}, "structure": {"origin_choice": 2, "cell": {"a": 8.584, "c": 15.049}, "sites": [["Er", "4d", 0.25, 0.25, 0.1639], ["Fe", "8f", 0.0052, 0.9948, 0.25], ["Fe", "8g", 0.25, 0.0282, 0.4999], ["Al", "4c", 0.75, 0.25, 0.5242], ["Al", "8g", 0.25, 0.068, 0.3394], ["Al", "8g", 0.25, 0.5935, 0.6475], ["Al", "16h", 0.0044, 0.5473, 0.4191], ["Si", "8g", 0.25, 0.0111, 0.8115], ["Si", "8g", 0.25, 0.1127, 0.9704], ["Si", "8g", 0.25, 0.5924, 0.1942]], "relaxed_in": "r²SCAN", "starting_structure": "a measured one from the Crystallography Open Database"}, "ground_state": {"method": "r²SCAN", "program": "our DFT code", "energy_above_hull_meV_per_atom": 0, "magnetic_order_without_4f_moments": "none"}, "notes_on_the_results": {"notes": ["In this method it is a semimetal, whose few free carriers depend on how the Fermi level is smeared. Their plasma energy comes out about 0.6 eV (0.6 across c and 0.7 along c), which is too rough to count as a value, and the plasmon gets none either.", "Up to 8 eV, the mean ε₂ of the transitions between bands has local peaks of 29 at 1.0 eV and 31 at 2.1 eV. It is already over 1 at 0.3 eV, the lowest energy that is looked at, so no onset is given.", "The absorption of a small sphere of it in water has no strong, clear peak between 0.5 and 5 eV, but rises to 32 μm² per μm³ by 5 eV. The sphere's plasmon needs ε₁ near −3.5 and a small ε₂.", "From 3.72 eV to 3.91 eV, ε₁ is negative for one polarisation and positive for another. But to count as hyperbolic it has to be larger in size than ε₂ in both, and no such range is 0.05 eV wide. Within that stretch it comes nearest at 3.84 eV, where ε is −1.1 + 23i across c and 1.0 + 23i along c.", "The remaining notes are on the crystal's structure and ground state.", "The ground state's bands, in r²SCAN, touch or overlap only slightly, and that functional can close a real gap."]}, "run_times": {"this_property": ["Our DFT code, r²SCAN single point with independent-particle optics (80 atoms, 75 k-points, 692 bands, k·p interpolation between the k-points): 7.9 min on 16 vCPUs (Intel Xeon)."]}}